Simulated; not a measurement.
{"formula": "BiHP4O12", "space_group": "P-1", "property": "spin–orbit splittings at the band edges", "method": {"name": "r²SCAN with spin–orbit coupling", "program": "dft", "known_error": "In our tests on 11 semiconductors with no atom heavier than tellurium, r²SCAN's split-off energies were typically 5% under the measured ones (in Carrier and Wei, arXiv:cond-mat/0403409), while its gaps are usually too narrow, and its spin splittings have had only one test against measurement (Sakano et al., arXiv:1205.3005)."}, "notes": ["The bands, and so the gap, were made self-consistent with spin–orbit coupling, with no atom moved.", "The crystal has an inversion, which with time reversal keeps every level twofold, so no band's spins are split.", "Coordinates of k are in the reciprocal axes of the conventional cell.", "The remaining notes are on the crystal's structure and ground state.", "With spin–orbit coupling a gap in r²SCAN is usually too narrow, so it needn't be nearer the real one than the gap without."], "structure": {"cell": {"a": 7.106, "b": 8.645, "c": 8.877, "alpha": 98.75, "beta": 112.02, "gamma": 107.86}, "sites": [["Bi", "2i", 0.0966, 0.2636, 0.261], ["H", "2i", 0.482, 0.8579, 0.7583], ["P", "2i", 0.0795, 0.3855, 0.6599], ["P", "2i", 0.2073, 0.1921, 0.893], ["P", "2i", 0.3884, 0.7104, 0.42], ["P", "2i", 0.4304, 0.8708, 0.1591], ["O", "2i", 0.0416, 0.0305, 0.7563], ["O", "2i", 0.1125, 0.5678, 0.696], ["O", "2i", 0.1734, 0.3156, 0.5547], ["O", "2i", 0.1709, 0.3526, 0.8421], ["O", "2i", 0.1793, 0.7372, 0.4252], ["O", "2i", 0.1927, 0.8009, 0.0421], ["O", "2i", 0.2414, 0.2122, 0.0716], ["O", "2i", 0.3226, 0.5407, 0.3012], ["O", "2i", 0.4331, 0.9385, 0.8092], ["O", "2i", 0.4429, 0.2393, 0.3985], ["O", "2i", 0.4494, 0.2286, 0.9026], ["O", "2i", 0.4783, 0.8585, 0.3452]], "relaxed_in": "r²SCAN", "starting_structure": "a measured one from the Crystallography Open Database"}, "values": {"r²SCAN_gap_without_the_coupling_eV": 5.77, "r²SCAN_gap_with_the_coupling_eV": 4.66, "valence_top_at": "zone-boundary point k = (0, 0.5, 0)", "conduction_bottom_at": "near k = (0.06, 0.29, 0.25)", "valence_spin_splitting_meV": 0, "valence_spin_splitting_coefficient_α_eV_Å": 0, "conduction_spin_splitting_meV": 0, "conduction_spin_splitting_coefficient_α_eV_Å": 0}, "ground_state": {"method": "r²SCAN", "program": "dft", "energy_above_hull_meV_per_atom": 0, "magnetic_order": "none"}, "notes_on_the_results": {"notes": ["Without the coupling, neither edge is a threefold level that lies clear of the other bands, so no split-off energy is given.", "The remaining notes are on the crystal's structure and ground state.", "Without spin–orbit coupling, a wide gap in r²SCAN of an oxide of Bi is typically within about 10% of the measured edge of absorption."]}, "run_times": {"this_property": ["r²SCAN+SOC single point with band energies (36 atoms, 24 k-points, with a search for the band edges over many further k-points): 35 s on 16 vCPUs (AMD EPYC)."]}}